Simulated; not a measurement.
{"formula": "Ba2MgS3", "space_group": "Pnma", "property": "refractive index and optical absorption", "method": {"name": "r²SCAN+rVV10 by independent particles, moved to HSE06's gap, without excitons, local fields, phonons or spin–orbit coupling", "program": "dft", "known_error": "In our tests on 54 crystals with direct gaps over 1.2 eV, it missed the refractive index measured below the gap by 3% on average, while Abbe numbers were about a quarter too high, and absorption near the edge was often only half the measured."}, "notes": ["The onsets share the error of HSE06's gap. In our tests on 150 semiconductors to which it gave 1 to 4 eV, HSE06 missed the measured gap by 0.3 eV on average, and was up to about 1 eV too narrow in ionic ones.", "The remaining notes are on the crystal's structure and ground state.", "The gap in r²SCAN+rVV10 is typically 20 to 30% too narrow, by our tests."], "values": {"refractive_index_at_long_wavelengths": 2.14, "electronic_permittivity": 4.56, "refractive_index_at_589_nm": 2.22, "refractive_index_at_589_nm_by_polarisation": {"along a": 2.21, "along b": 2.22, "along c": 2.21}, "birefringence_at_long_wavelengths": 0.008, "birefringence_at_589_nm": 0.008, "abbe_number": 19, "onset_of_direct_absorption_at_1_per_μm_eV": 3.56, "onset_above_band_gap_eV": 0.33, "onset_of_direct_absorption_at_10_per_μm_eV": 4.38, "direct_absorption_at_589_nm_per_μm": 0, "efficiency_of_an_ideal_solar_cell_0.5_μm_thick_by_direct_absorption_percent": 0.9}, "structure": {"cell": {"a": 8.872, "b": 4.317, "c": 17.153}, "sites": [["Ba", "4c", 0.0823, 0.25, 0.2136], ["Ba", "4c", 0.2335, 0.25, 0.9547], ["Mg", "4c", 0.1233, 0.25, 0.6306], ["S", "4c", 0.0043, 0.25, 0.4011], ["S", "4c", 0.1785, 0.25, 0.7705], ["S", "4c", 0.3722, 0.25, 0.5722]], "relaxed_in": "r²SCAN+rVV10", "starting_structure": "a calculated one from the Open Quantum Materials Database"}, "ground_state": {"method": "r²SCAN+rVV10", "program": "dft", "energy_above_hull_meV_per_atom": 0, "magnetic_order": "none"}, "notes_on_the_results": {"notes": ["Every transition is moved up by 0.60 eV, which makes the least direct gap 3.23 eV, as in HSE06. That is also its band gap.", "The transition across r²SCAN+rVV10's least direct gap, at Γ, is forbidden or nearly so: its Kane energy 2|p|²/m is under 0.01 eV. The first transition at that point whose mean Kane energy is 1 eV or more lies 0.25 eV higher.", "Direct absorption that is under 1 per μm, but can still matter in a thick piece, begins at the least direct gap of 3.23 eV.", "Some polarisation reaches 1 per μm at 3.51 eV, and at 3.73 eV all of them do, a spread of 0.22 eV. By axis, it is first reached at 3.52 eV along a, 3.51 eV along b and 3.73 eV along c.", "Up to 10 eV, the mean ε₂, smoothed, has a peak of 8.7 at 6.9 eV.", "The remaining notes are on the crystal's structure and ground state.", "An estimate puts this formula's other structure higher. It rests on a stored DFT result in the DFT code's r²SCAN, shifted by a fit to the scale of the DFT code's r²SCAN+rVV10. Only the shift depends on a structure that a learned potential relaxed."]}, "run_times": {"this_property": ["HSE06 single point with band energies (24 atoms, 18 k-points, bands at 6 k-points): 37 s on 32 vCPUs (AMD EPYC).", "r²SCAN+rVV10 single point with independent-particle optics (24 atoms, 30 k-points, 157 empty bands): 19 min on 4 vCPUs (AMD EPYC).", "r²SCAN+rVV10 single point with independent-particle optics (24 atoms, 30 k-points, 1 k-point for the optics, 90 empty bands): 24 s on 16 vCPUs (AMD EPYC).", "Together these used 1.7 vCPU-hours."]}}